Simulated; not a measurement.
{"formula": "Ba3Tb2IrO9", "space_group": "P-3m1", "property": "refractive index and optical absorption", "method": {"name": "r²SCAN by independent particles, moved to HSE06's gap, without excitons, local fields, phonons or spin–orbit coupling", "program": "our DFT code", "known_error": "We have no test on magnets or with 4f electrons held in the core, and in our tests on 54 other crystals with direct gaps over 1.2 eV, it missed the refractive index measured below the gap by 3% on average."}, "notes": ["The shift exceeds the gap that it corrects, so the strength of the absorption near the edge is uncertain. Where that absorption is strong, the index is uncertain too, even at long wavelengths. In a magnet one shift for all transitions is crude, and those within an ion's own shell, which colour many such crystals, are missing. If p, d or f levels of Ir form a band edge, spin–orbit coupling mixes them, which can brighten a weak or forbidden transition, though not one that parity forbids. The 4f electrons of Tb are held in the core, so every transition from or to them is missing, and the real crystal can absorb light below these onsets.", "Spin–orbit coupling, which is left out, may change the gap and this spectrum.", "Spin–orbit coupling, which is left out, may lower the onsets.", "The onsets share the error of HSE06's gap. In our one test on a magnet of a 4d or 5d metal HSE06's gap was about 2 eV wider than the measured one, and in 44 magnetic insulators of 3d metals it missed by 0.7 eV on average.", "The remaining notes are on the crystal's structure and ground state.", "Tb is calculated as trivalent, with its 4f electrons held in the core, so their moment and levels are left out. Its PAW file is pslibrary's, regenerated with an added f projector that was set by agreement with VASP.", "Tb's filled 4f level can really lie above the anions' bands, and narrow the gap greatly.", "With spin–orbit coupling a gap in r²SCAN is usually too narrow, so it needn't be nearer the real one than the gap without.", "The ground state's values with spin–orbit coupling are our DFT code's without it, plus the changes that VASP finds in r²SCAN, since our DFT code can't add it with our PAW files that hold 4f electrons in the core.", "The magnetic orders were compared without spin–orbit coupling, which is strong on Ir, and can change which is lowest.", "r²SCAN can choose the wrong magnetic order, or give one to a crystal that really has none."], "caution": "Some of these results are doubtful; see the notes after them.", "structure": {"cell": {"a": 6.055, "c": 7.363}, "sites": [["Ba", "1a", 0, 0, 0], ["Ba", "2d", "1/3", "2/3", 0.3161], ["Tb", "2d", "1/3", "2/3", 0.8266], ["Ir", "1b", 0, 0, 0.5], ["O", "3e", 0.5, 0, 0], ["O", "6i", 0.1513, 0.8487, 0.6495]], "relaxed_in": "r²SCAN", "starting_structure": "a guess, made by putting other elements into another crystal's structure, and relaxing or resizing it with learned potentials"}, "values": {"refractive_index_at_long_wavelengths": 2.26, "electronic_permittivity": 5.1, "refractive_index_at_589_nm": 2.69, "refractive_index_at_589_nm_by_polarisation": {"across c": 2.77, "along c": 2.51}, "birefringence_at_long_wavelengths": 0.065, "birefringence_at_589_nm": 0.404, "abbe_number": null, "onset_of_direct_absorption_at_1_per_μm_eV": 2.19, "onset_above_band_gap_eV": 0.25, "onset_of_direct_absorption_at_10_per_μm_eV": 2.27, "direct_absorption_at_589_nm_per_μm": 0.28, "efficiency_of_an_ideal_solar_cell_0.5_μm_thick_by_direct_absorption_percent": 17.4}, "ground_state": {"method": "r²SCAN", "program": "our DFT code", "energy_above_hull_meV_per_atom": 0, "magnetic_order_without_4f_moments": "antiferromagnetic"}, "notes_on_the_results": {"notes": ["Every transition is moved up by 1.02 eV, which makes the least direct gap 1.96 eV, as in HSE06. The band gap in HSE06 is 1.94 eV, and without phonons nothing is absorbed between the two.", "The transition across r²SCAN's least direct gap is forbidden or nearly so: its Kane energy 2|p|²/m is under 0.01 eV. No transition at that point up to 3.0 eV higher has a mean Kane energy of 1 eV.", "The polarisations' onsets lie close together: their spread, from where one reaches 1 per μm to where all do, is 0.06 eV.", "Up to 9 eV, the mean ε₂, smoothed by 0.1 eV, has peaks of 3.9 at 2.4 eV, 5.3 at 3.7 eV, 4.5 at 6.4 eV and 4.9 at 6.9 eV.", "Light of 589 nm lies above the direct gap, so the index there is the real part of a complex one, which we haven't tested and which can change fast with the wavelength. The mean index doesn't rise from 656 nm to 486, where it is 2.49 and 2.14, so it has no Abbe number.", "Sunlight (AM1.5G) offers 15.9 mA/cm² above the band gap of 1.94 eV, of which a film 500 nm thick on a mirror, with no reflection at its front, absorbs 11.6. With only the radiative loss of a perfect absorber with that gap, a film's efficiency would be 17.4%. That is as uncertain as the absorption near the edge.", "The order of its spins splits polarisations that the given structure makes alike, so the spread of the onsets is unsure, and the birefringence may owe something to that order.", "The remaining notes are on the crystal's structure and ground state.", "The ground state's band edges weren't searched for again with spin–orbit coupling, so its gap with that may be too wide.", "Without a U, the gap in r²SCAN of a compound with moments on an open d shell can be several times too narrow."]}, "run_times": {"this_property": ["Our DFT code, HSE06 single point with band energies (30 atoms, 18 k-points, bands at 8 k-points, spin-polarised): 17 min on 16 vCPUs (Intel Xeon).", "Our DFT code, r²SCAN single point with independent-particle optics (30 atoms, 72 k-points, 280 bands, k·p interpolation between the k-points, spin-polarised): 4.6 min on 16 vCPUs (Intel Xeon).", "Our DFT code, r²SCAN single point with independent-particle optics (30 atoms, 72 k-points, 1 k-point for the optics, 100 empty bands, spin-polarised): 2.0 min on 16 vCPUs (Intel Xeon).", "Together these used 6.3 vCPU-hours."]}}